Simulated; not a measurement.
{"formula": "MgZn3O4", "space_group": "Pmn2_1", "property": "point defect", "of": {"defect": "Tm on Zn's site", "site": ["Zn", "4b", 0.2499, 0.3342, 0.5]}, "method": {"name": "HSE06 supercell at one k-point, with the atoms held where r²SCAN left them after a search in PBEsol, and corrected for its size, with the 4f electrons of Tm held in the core, as many as Tm³⁺ has", "program": "VASP 6.6.1, with our DFT code for the band gap and the permittivities, and pydefect 0.10.1 for the correction", "known_error": "This sort of defect wasn't checked systematically, but donors' levels deeper than 0.1 eV were 0.3 eV from measured ones on average, and anion vacancies' 0.5 eV; any level at which the 4f shell of Tm gains or loses an electron is missing, and so is any charge that needs one."}, "notes": ["Charges from +1 to −1 were calculated, in a supercell of 64 atoms whose images lie 10.0 Å apart. There, at one mean-value k-point, away from Γ, VASP relaxed nine defect structures with PBEsol, and then, with r²SCAN, the best at each charge that the defect held. A relaxation stops, often at its first step in the second functional, once it is predicted to gain under 4 meV more in the first or 8 meV in the second, and that gain is counted. One that runs out of steps may have up to 50 meV left. The size correction (after Kumagai and Oba) uses a static permittivity of 7.6 to 8.5 by axis. Of two sites it is on the one that is lowest at a charge of +1, by 0.02 eV in PBEsol. Its other charges were started only there, and on another site its levels may differ.", "Only the nearest neighbours are listed, so longer bonds may be left out.", "The remaining notes are on the crystal's structure and ground state.", "The gap of an oxide of Zn, Cd, In or tetravalent Sn in r²SCAN is often half the real one."], "caution": "Some of these results are doubtful; see the notes after them.", "values": {"host_band_gap_eV": 3.2, "stable_charges": [1, 0], "transition_levels": [{"charges": "+1/0", "above_valence_band_eV": 3.15, "below_conduction_band_eV": 0.06, "kind": "shallow donor"}]}, "structure": {"cell": {"a": 6.486, "b": 5.617, "c": 5.187}, "sites": [["Mg", "2a", 0, 0.1659, 0], ["Zn", "2a", 0, 0.8307, 0.4997], ["Zn", "4b", 0.2499, 0.3342, 0.5], ["O", "2a", 0, 0.1657, 0.6195], ["O", "2a", 0, 0.8339, 0.1175], ["O", "4b", 0.2487, 0.3326, 0.1178]], "relaxed_in": "r²SCAN", "starting_structure": "a calculated one from the Alexandria database"}, "ground_state": {"method": "r²SCAN", "program": "our DFT code", "energy_above_hull_meV_per_atom": 24, "magnetic_order": "none"}, "notes_on_the_results": {"notes": ["VASP then ran HSE06 on two of the defect's structures and on the perfect cell, with the atoms held. Those are the states that were stable in r²SCAN or might become so, and the hybrid hasn't tested any other charge. The valence-band top is the perfect cell's highest level, moved by r²SCAN's step from its k-point to the true top, and the gap of 3.2 eV is HSE06's by our DFT code.", "As the Fermi level rises through the gap, the defect's charge goes from +1 to 0. (+1/0) is shallow: no deeper state of its electron was found, and a hydrogen-like model with a calculated band mass of 0.27 free-electron masses binds it by roughly 0.058 eV. No negative state was found to be stable in the gap.", "Counting from the valence-band top, the study from r²SCAN's energies, in the same gap, has (+1/0) shallow, about 0.058 eV from the conduction-band bottom by a hydrogen-like model.", "At a charge of +1, it has 4 O at 2.10 Å, where Zn had 4 O at 1.98 Å.", "In HSE06 some of the charge is in a band at a charge of 0, so that state is left out.", "The 4f electrons of Tm are held in the core, so any band edge, level or trapping that they would bring is left out. At a charge of −1 the extra electrons spread widely from each of the search's usual starting structures that settled in PBEsol, whose conduction band lies too low. So four distorted starting structures were relaxed again at a k-point where that band lies 1.08 eV higher. None gave a settled structure with those electrons localised in the gap. A DX centre isn't ruled out.", "These further numbers aren't settled. A state at a charge of 0 isn't counted, since some of the charge is in a band. If it is counted, then by HSE06's own states, at +1 and 0, (+1/0) lies 0.41 eV inside the conduction band. The energy of so spread an electron depends on the cell. At its one k-point, the perfect crystal's lowest empty level lies 0.85 eV above the conduction-band bottom, and the electron gains up to 0.17 eV by exchange with itself.", "A shallow level's depth isn't the hybrid's own, since the model takes its mass and permittivity from the study in r²SCAN. HSE06 often makes so wide a gap too narrow, by a few tenths of an eV or, in the widest, by over 2 eV, so levels may lie further from one edge or both than is given, and one just inside the true gap may be missed."]}, "run_times": {"this_property": ["Our DFT code, r²SCAN single point (16 atoms, 48 k-points): 11 s on 4 vCPUs (AMD EPYC).", "Our DFT code, HSE06 single point with band energies (16 atoms, 54 k-points, bands at 1 k-point): 48 s on 16 vCPUs (AMD EPYC).", "Our DFT code, r²SCAN single point with band energies (16 atoms, 108 k-points, bands at 4 k-points): 14 s on 4 vCPUs (AMD EPYC).", "Our DFT code, r²SCAN DFPT Γ-point phonons, permittivity and Born charges with their ground state (16 atoms, 96 k-points, further k-points of its own for the field's response): 77 s on 16 vCPUs (AMD EPYC).", "pydefect, finite-size charge corrections, 9 runs: 2 to 3 s each on 4 vCPUs (AMD EPYC), summing to 20 s.", "Its runs, timed or not, include those on the perfect crystal, and the semilocal search for the defect's structures."]}}